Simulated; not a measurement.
{"formula": "NaCu2(SO4)2(OH)·H2O", "space_group": "Cm", "property": "band gap", "method": {"name": "HSE06, without phonons or spin–orbit coupling", "program": "dft", "known_error": "In our tests on nine magnetic oxides of copper, HSE06's gap was always wider than the measured one, by 1.4 eV on average."}, "notes": ["Excitations within a partly filled d shell can absorb light far below this gap.", "Coordinates of k are in the reciprocal axes of the conventional cell.", "The remaining notes are on the crystal's structure and ground state.", "r²SCAN can choose the wrong magnetic order, or give one to a crystal that really has none."], "values": {"band_gap_eV": 4.21, "gap_type": "indirect", "valence_top_at": "zone-boundary point k = (0, 0, 0.5)", "conduction_bottom_at": "zone-boundary point k = (0.5, 0.5, 0)", "least_direct_gap_eV": 4.27, "least_direct_gap_at": "zone-boundary point k = (0, 0, 0.5)", "sizes_of_the_largest_moments_within_atomic_spheres_μB": {"Cu": 0.78}}, "structure": {"cell": {"a": 8.845, "b": 6.161, "c": 7.554, "beta": 119.71}, "sites": [["Na", "2a", 0.0001, 0, 0], ["Cu", "4b", 0.2481, 0.2476, 0.501], ["H", "2a", 0.2068, 0, 0.7203], ["H", "2a", 0.7878, 0, 0.2732], ["H", "2a", 0.9815, 0, 0.4896], ["S", "2a", 0.4094, 0, 0.1962], ["S", "2a", 0.5895, 0, 0.8038], ["O", "2a", 0.1551, 0, 0.5712], ["O", "2a", 0.2862, 0, 0.9788], ["O", "2a", 0.3128, 0, 0.3097], ["O", "2a", 0.6879, 0, 0.6923], ["O", "2a", 0.7119, 0, 0.0217], ["O", "2a", 0.8402, 0, 0.4235], ["O", "4b", 0.022, 0.3014, 0.2505], ["O", "4b", 0.4771, 0.1986, 0.7486]], "relaxed_in": "r²SCAN", "starting_structure": "a calculated one from the Alexandria database"}, "ground_state": {"method": "r²SCAN", "program": "dft", "energy_above_hull_meV_per_atom": 0, "band_gap_eV": 1.52, "magnetic_order": "antiferromagnetic"}, "run_times": {"this_property": ["HSE06 single point with band energies (18 atoms, 45 k-points, bands at 7 k-points, spin-polarised): 71 s on 16 vCPUs (Intel Xeon)."]}}